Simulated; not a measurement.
{"formula": "Sc5Sb4S", "space_group": "I4/mmm", "property": "shifts of the vibrations at Γ with pressure", "method": {"name": "harmonic modes at Γ, from force constants by perturbation theory in r²SCAN, in cells with 2% less and more volume, with the shape and atoms relaxed", "program": "The DFT code, with our own scripts for the modes and their slopes", "known_error": "In our only test on a metal, Sb, the slope was nearly twice the measured one, while in 14 insulators without moments, half of 62 measured slopes, all under 10 cm⁻¹ per GPa, were met within 0.4."}, "notes": ["A Grüneisen parameter is −d ln ν/d ln V, and a slope is that times the frequency over the bulk modulus, both at zero pressure and 0 K.", "Under 50 cm⁻¹ neither a Grüneisen parameter nor a slope counts as a value, since a small error in the forces can change them much.", "In our tests, two codes' Grüneisen parameters differed by up to 0.15 for lines above 170 cm⁻¹, and mostly by up to 0.4 for those from 90 to 150, and none under 90 was compared. For a line near 90 cm⁻¹ that pressure softens fast, they were −5.9 and −4.4.", "In our tests on 20 non-magnetic metals in r²SCAN, 1.5 times the k-points along each axis changed the highest line's Grüneisen parameter by 3% or less in 18, and by 10 and 14% in the other two.", "The k-points can move a metal's low modes far: in our tests a denser mesh raised one by half in one metal, and made a large imaginary one real in another.", "The values leave out spin–orbit coupling."], "caution": "Some of these results are doubtful; see the notes after them.", "structure": {"cell": {"a": 4.088, "c": 28.708}, "sites": [["Sc", "2a", 0, 0, 0], ["Sc", "4e", 0, 0, 0.2011], ["Sc", "4e", 0, 0, 0.4087], ["Sb", "4e", 0, 0, 0.0985], ["Sb", "4e", 0, 0, 0.3035], ["S", "2b", 0, 0, 0.5]], "relaxed_in": "r²SCAN", "starting_structure": "a calculated one from the Alexandria database"}, "values": {"highest_mode_slope_cm-1_per_GPa": 7.2, "highest_mode_gruneisen_parameter": 1.74, "least_gruneisen_parameter_of_modes_from_50_cm-1": 0.1, "modes": [{"frequency_cm-1": 47, "symmetry": "Eu", "allowed_in": "infrared", "gruneisen_parameter": null, "slope_cm-1_per_GPa": null, "kinetic_energy_and_motion": "Sb 62%, Sc 35%"}, {"frequency_cm-1": 51, "symmetry": "Eg", "allowed_in": "Raman", "gruneisen_parameter": 0.1, "slope_cm-1_per_GPa": 0.1, "kinetic_energy_and_motion": "Sb 75%, Sc 25%"}, {"frequency_cm-1": 69, "symmetry": "Eg", "allowed_in": "Raman", "gruneisen_parameter": 0.3, "slope_cm-1_per_GPa": 0.3, "kinetic_energy_and_motion": "Sb 74%, Sc 26%"}, {"frequency_cm-1": 81, "symmetry": "Eu", "allowed_in": "infrared", "gruneisen_parameter": 5.5, "slope_cm-1_per_GPa": 6.2, "kinetic_energy_and_motion": "Sc 86%; stretches Sc–S"}, {"frequency_cm-1": 102, "symmetry": "A1g", "allowed_in": "Raman", "gruneisen_parameter": 0.3, "slope_cm-1_per_GPa": 0.5, "kinetic_energy_and_motion": "Sb 77%, Sc 23%"}, {"frequency_cm-1": 110, "symmetry": "A2u", "allowed_in": "infrared", "gruneisen_parameter": 1.4, "slope_cm-1_per_GPa": 2.1, "kinetic_energy_and_motion": "Sb 85%"}, {"frequency_cm-1": 124, "symmetry": "A1g", "allowed_in": "Raman", "gruneisen_parameter": 1.5, "slope_cm-1_per_GPa": 2.6, "kinetic_energy_and_motion": "Sb 78%, Sc 22%"}, {"frequency_cm-1": 134, "symmetry": "A2u", "allowed_in": "infrared", "gruneisen_parameter": 2.0, "slope_cm-1_per_GPa": 3.7, "kinetic_energy_and_motion": "Sc 79%"}, {"frequency_cm-1": 141, "symmetry": "Eu", "allowed_in": "infrared", "gruneisen_parameter": 2.7, "slope_cm-1_per_GPa": 5.2, "kinetic_energy_and_motion": "S 91%; stretches Sc–S"}, {"frequency_cm-1": 180, "symmetry": "A1g", "allowed_in": "Raman", "gruneisen_parameter": 2.08, "slope_cm-1_per_GPa": 5.1, "kinetic_energy_and_motion": "Sc 82%, Sb 18%"}, {"frequency_cm-1": 193, "symmetry": "A2u", "allowed_in": "infrared", "gruneisen_parameter": 2.03, "slope_cm-1_per_GPa": 5.3, "kinetic_energy_and_motion": "Sc 79%, Sb 20%"}, {"frequency_cm-1": 201, "symmetry": "A1g", "allowed_in": "Raman", "gruneisen_parameter": 2.29, "slope_cm-1_per_GPa": 6.3, "kinetic_energy_and_motion": "Sc 73%, Sb 27%"}, {"frequency_cm-1": 225, "symmetry": "Eg", "allowed_in": "Raman", "gruneisen_parameter": 2.0, "slope_cm-1_per_GPa": 6.2, "kinetic_energy_and_motion": "Sc 74%, Sb 26%"}, {"frequency_cm-1": 229, "symmetry": "Eu", "allowed_in": "infrared", "gruneisen_parameter": 1.92, "slope_cm-1_per_GPa": 6.0, "kinetic_energy_and_motion": "Sc 73%, Sb 27%"}, {"frequency_cm-1": 232, "symmetry": "Eg", "allowed_in": "Raman", "gruneisen_parameter": 1.9, "slope_cm-1_per_GPa": 6.0, "kinetic_energy_and_motion": "Sc 75%, Sb 25%"}, {"frequency_cm-1": 235, "symmetry": "Eu", "allowed_in": "infrared", "gruneisen_parameter": 1.84, "slope_cm-1_per_GPa": 5.9, "kinetic_energy_and_motion": "Sc 75%, Sb 24%"}, {"frequency_cm-1": 250, "symmetry": "A2u", "allowed_in": "infrared", "gruneisen_parameter": 1.61, "slope_cm-1_per_GPa": 5.5, "kinetic_energy_and_motion": "Sc 68%, Sb 20%"}, {"frequency_cm-1": 302, "symmetry": "A2u", "allowed_in": "infrared", "gruneisen_parameter": 1.74, "slope_cm-1_per_GPa": 7.2, "kinetic_energy_and_motion": "S 70%, Sc 29%; stretches Sc–S"}], "bulk_modulus_GPa": 73, "percent_change_of_axes_for_1_percent_of_volume": {"a": 0.33, "c": 0.33}}, "ground_state": {"method": "r²SCAN", "program": "dft", "energy_above_hull_meV_per_atom": 55, "magnetic_order": "none"}, "notes_on_the_results": {"notes": ["If it's really a metal, free electrons largely hide the infrared lines.", "A separate calculation of its harmonic spectrum, by frozen waves, found no imaginary mode at its own wavevectors."]}, "run_times": {"this_property": ["r²SCAN relaxation in a fixed cell, 5 runs (10 atoms, 400 k-points): from 11 s to 18 s (both of those: 3 steps) on 16 vCPUs (Intel Xeon), summing to 71 s.", "r²SCAN DFPT Γ-point phonons with their ground state, 3 runs (10 atoms, 400 k-points): 26 to 27 min each on 16 vCPUs (Intel Xeon), summing to 80 min.", "Together these used 22 vCPU-hours."]}}